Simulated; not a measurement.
{"material": "amorphous Ge₃₇Ga₃₀Te₃₃", "family": "selector and phase-change alloys", "design": {"base": "Te", "second": "Ge", "second_percent": 37, "third": "Ga", "third_percent": 30, "fourth": null, "fourth_percent": 0}, "nominal_atomic_percent": {"Ga": 30.0, "Ge": 37.0, "Te": 33.0}, "method": "One cell of this glass, which learned potentials quenched from the melt and DFT then relaxed. One cell's values scatter about the glass's. The melts were cooled under a load, which was chosen to bring six trial glasses near their measured densities. So fast a quench leaves more disorder than a real glass has, and the composition may really crystallise or unmix. The cells were relaxed in r²SCAN+rVV10 at one k-point, without spin, first by VASP and then more tightly by our DFT code, which moved this cell's atoms by up to 0.98 Å. The density, the neighbours, the spectrum and HSE06's levels are our DFT code's, of the cells as it left them. The moduli, the formation energy and any dielectric constant are VASP's, of the cells as VASP had left them. A cell counts as relaxed if no force is over 0.15 eV/Å. A learned potential proposes how the ions follow a strain or a field, and directions in which it slides are pinned. That can leave one cell's modulus a fifth too high. The moduli are Voigt's averages, an upper bound. Neighbours are counted within 0.4 Å of the sum of their covalent radii but not across four-membered rings, and their means are over the atoms. The mean bond length averages each kind of bond's median. The formation energy is from the elements' crystals and molecules, whose runs had their own cutoff and k-meshes, with no correction. The electrons' responses are plain r²SCAN's. The spectrum is our DFT code's, of independent electrons on a 2×2×2 mesh, with the empty bands raised by HSE06's shift. Tauc's line is fitted where α is 100,000 to 400,000 per cm. The index is at 1550 nm, from that spectrum alone. The index leaves out the defects' absorption, below the Tauc gap or under 0.25 eV in r²SCAN. From that cut up to the foot of the range of Tauc's fit, or to 0.2 eV above the cut if that is higher, ε₂ is capped by a curve of Tauc's form, (1 − cut/E)², which is scaled to meet the spectrum there, so that ε₂ falls to zero with no step. That shape is a choice. The cut, and the share of ε₂ that the cap keeps, are the whole glass's. A nearly gapless cell's index can be a fifth from the others'. In plain r²SCAN this cell's gap is 0.61 eV at Γ, but 0.45 eV on the spectrum's mesh, so a gap at Γ overstates its band gap.", "check_against_measurements": {"summary": "Against measurements on chalcogenide films and glasses, this method's mean error, and its root-mean-square error in a change, were: density 3% low and 4% (32 cases, and 1 with no value); Young's modulus 14% low and 20% (32 cases); index 7% high and 11% (18 cases); dielectric constant κ 4% high and 24% (8 cases, and 2 with no value); Tauc gap 22% low and 29% (27 cases). Over amorphous materials of all sorts, they were 1% high and 2% for 50 bond lengths, and 1% high and 13% for 53 coordination numbers. Between like materials the Tauc gap did no better than predicting no change. There were too few cases to judge dielectric constant κ. No formation energy or thermal conductivity was compared. The check didn't have the cap on the spectrum, or our DFT code's relaxation, spectra and levels, so the errors with those are untested.", "properties": {"density": {"bar": "met", "least_change_taken_as_resolved": "10%"}, "Young's modulus": {"bar": "missed, with an error in a change of 20%, against a bar of 13% and 44% for predicting no change", "least_change_taken_as_resolved": "22%"}, "refractive index": {"bar": "missed, with an error in a change of 11%, against a bar of 3.5% and 22% for predicting no change", "least_change_taken_as_resolved": "13%"}, "mean bond length": {"bar": "missed, with an error in a change of 2.7% among films, against a bar of 2% and 22% for predicting no change", "least_change_taken_as_resolved": "4%"}, "mean coordination number": {"bar": "missed, with an error in a change of 13% (15% among films), against a bar of 10% and 69% for predicting no change", "least_change_taken_as_resolved": "17%"}}, "failed": {"Tauc gap, between like materials": "an error in a change of 29%, against a bar of 9% and 24% for predicting no change"}}, "atoms_in_the_cell": {"Ga": 30, "Ge": 37, "Te": 33}, "density_g_per_cm3": 5.268, "youngs_modulus_gpa": null, "mean_coordination": 3.58, "mean_bond_length_angstrom": 2.578, "formation_energy_ev_per_atom": -0.056, "refractive_index": 3.941, "tauc_gap_ev": 0.699, "bulk_modulus_gpa": null, "shear_modulus_gpa": null, "hse06_gap_between_levels_at_gamma_ev": 0.9, "failures": ["It gave no response to a field. As VASP had left it, its gap in r²SCAN is under 0.25 eV on the spectrum's finer mesh, which is too narrow for a finite field, and its response is left out."], "structure_from_the_learned_potential": {"cubic_cell_side_angstrom": 14.142, "positions_angstrom": {"Ga": [[10.541, 4.942, 11.359], [2.017, 3.912, 8.403], [5.901, 10.655, 14.033], [10.982, 13.109, 8.641], [3.77, 4.475, 1.316], [4.806, 1.258, 2.464], [9.417, 0.762, 6.456], [10.725, 5.449, 13.73], [10.449, 2.967, 3.128], [11.902, 13.603, 0.345], [14.046, 6.036, 12.214], [3.441, 6.26, 12.431], [0.006, 8.212, 5.177], [13.845, 4.571, 4.127], [3.259, 2.766, 10.244], [12.81, 10.172, 8.01], [5.128, 12.218, 4.813], [9.62, 10.003, 12.748], [3.032, 9.494, 2.899], [0.611, 13.332, 10.759], [1.608, 7.368, 8.739], [6.743, 2.257, 1.293], [4.345, 3.812, 5.021], [7.07, 7.158, 12.845], [11.042, 2.567, 5.719], [3.913, 13.526, 11.724], [2.438, 11.988, 8.302], [13.982, 0.697, 3.842], [5.17, 0.735, 7.661], [10.434, 13.031, 5.222]], "Ge": [[10.045, 12.333, 13.444], [3.311, 11.908, 3.256], [3.177, 2.911, 3.039], [1.72, 0.172, 0.64], [8.117, 6.983, 4.737], [4.252, 7.669, 4.083], [6.966, 5.586, 10.856], [8.018, 3.525, 2.989], [12.125, 8.394, 6.523], [5.257, 12.942, 13.668], [0.893, 6.029, 5.606], [1.1, 1.927, 2.21], [7.119, 1.493, 6.382], [10.616, 4.812, 6.499], [8.745, 6.642, 0.449], [7.627, 5.899, 2.508], [11.65, 3.565, 0.968], [6.843, 3.641, 5.237], [9.021, 11.099, 5.597], [13.384, 11.361, 2.967], [5.182, 6.315, 2.227], [7.361, 10.4, 1.893], [3.294, 5.933, 5.546], [11.131, 8.767, 11.201], [8.215, 5.338, 6.544], [4.681, 4.598, 11.184], [4.905, 7.264, 14.116], [13.94, 3.904, 1.776], [7.211, 0.235, 14.054], [0.125, 5.598, 7.925], [6.266, 8.434, 5.273], [6.9, 10.592, 4.389], [11.858, 6.381, 7.891], [13.148, 10.053, 10.458], [7.891, 6.63, 8.723], [3.848, 13.433, 1.423], [10.289, 6.84, 9.779]], "Te": [[1.622, 7.873, 11.341], [5.354, 1.031, 10.249], [4.927, 12.239, 7.452], [8.902, 11.501, 8.232], [1.381, 5.557, 0.369], [6.575, 0.186, 4.171], [3.857, 6.044, 8.168], [8.682, 13.942, 11.912], [3.544, 9.489, 0.231], [12.612, 12.493, 6.669], [13.082, 4.12, 10.833], [12.113, 1.73, 13.293], [8.599, 12.727, 1.561], [0.062, 12.216, 0.461], [7.113, 9.677, 11.882], [12.323, 7.654, 13.371], [6.465, 8.741, 7.877], [1.117, 12.571, 4.554], [12.234, 12.514, 11.007], [9.579, 9.044, 1.163], [2.507, 11.414, 10.927], [1.112, 0.071, 8.407], [11.33, 5.538, 4.038], [10.638, 1.52, 8.672], [13.665, 2.39, 5.802], [1.431, 9.659, 7.263], [5.065, 3.253, 13.489], [0.419, 8.925, 2.699], [11.53, 0.045, 3.015], [8.439, 3.453, 10.824], [3.158, 2.088, 6.597], [1.812, 1.088, 12.255], [10.15, 8.818, 4.846]]}}, "structure_relaxed_by_dft": {"cubic_cell_side_angstrom": 14.151, "positions_angstrom": {"Ga": [[10.658, 5.01, 11.528], [1.964, 3.889, 8.359], [5.864, 10.694, 14.03], [11.021, 13.222, 8.694], [3.819, 4.523, 1.373], [4.552, 1.135, 2.649], [9.368, 0.831, 6.355], [10.844, 5.668, 13.826], [10.357, 3.041, 2.715], [11.848, 13.765, 0.424], [0.038, 6.064, 12.31], [3.508, 6.298, 12.443], [0.065, 8.394, 5.453], [13.852, 4.525, 4.163], [3.413, 2.88, 10.086], [11.722, 10.276, 8.103], [5.174, 12.201, 4.772], [9.655, 9.989, 12.726], [2.979, 9.484, 2.949], [0.64, 13.205, 10.756], [1.687, 7.378, 8.763], [7.348, 2.723, 0.309], [4.295, 3.87, 5.032], [7.024, 7.261, 12.852], [11.126, 2.428, 6.293], [3.892, 13.579, 11.706], [2.46, 11.894, 8.243], [13.986, 0.798, 3.89], [5.138, 0.75, 7.561], [10.434, 13.072, 5.308]], "Ge": [[10.135, 12.318, 13.47], [3.299, 11.899, 3.269], [3.132, 2.981, 3.057], [1.658, 0.105, 0.655], [8.146, 6.955, 4.726], [4.255, 7.681, 4.105], [6.994, 5.533, 11.023], [7.899, 3.502, 2.73], [12.046, 8.446, 6.598], [5.261, 13.004, 13.653], [0.825, 6.108, 5.597], [1.096, 1.928, 2.181], [7.068, 1.516, 6.261], [10.617, 4.756, 6.504], [8.744, 6.711, 0.415], [7.671, 5.947, 2.477], [11.757, 3.656, 0.793], [6.766, 3.62, 5.09], [9.123, 10.999, 5.423], [13.314, 11.438, 3.105], [5.225, 6.348, 2.241], [7.319, 10.404, 1.879], [3.23, 5.964, 5.546], [11.174, 8.705, 11.201], [8.213, 5.249, 6.468], [4.711, 4.578, 11.264], [4.886, 7.301, 0.011], [13.981, 3.932, 1.772], [7.278, 0.218, 13.96], [0.155, 5.643, 7.937], [6.287, 8.39, 5.316], [6.92, 10.546, 4.399], [11.876, 6.342, 7.872], [13.074, 9.995, 10.156], [7.936, 6.427, 8.74], [3.802, 13.378, 1.378], [10.305, 6.712, 9.776]], "Te": [[1.725, 7.912, 11.345], [5.355, 1.017, 10.169], [4.987, 12.27, 7.406], [9.167, 11.206, 8.204], [1.443, 5.656, 0.541], [6.57, 0.198, 4.026], [3.876, 5.956, 8.154], [8.658, 13.733, 11.821], [3.513, 9.52, 0.27], [12.61, 12.515, 6.716], [13.183, 4.185, 10.902], [12.118, 1.759, 13.191], [8.588, 12.749, 1.543], [14.072, 12.255, 0.538], [7.128, 9.748, 11.892], [12.505, 7.75, 13.418], [6.574, 8.619, 7.95], [1.13, 12.655, 4.556], [12.276, 12.441, 11.014], [9.545, 9.114, 1.139], [2.608, 11.381, 10.879], [1.193, 0.006, 8.44], [11.289, 5.273, 4.007], [10.343, 1.537, 8.877], [13.712, 2.4, 5.932], [1.989, 9.501, 7.096], [4.831, 3.099, 13.525], [0.322, 9.011, 2.895], [11.451, 0.307, 3.104], [8.415, 3.412, 11.83], [3.085, 2.059, 6.523], [1.722, 0.962, 12.306], [10.245, 8.672, 4.691]]}}, "structure_as_vasp_had_left_it": {"cubic_cell_side_angstrom": 14.181, "positions_angstrom": {"Ga": [[10.645, 5.029, 11.39], [1.977, 3.92, 8.386], [5.865, 10.659, 14.068], [11.079, 13.21, 8.692], [3.75, 4.59, 1.346], [4.698, 1.193, 2.548], [9.407, 0.805, 6.404], [10.833, 5.634, 13.72], [10.394, 2.997, 2.712], [11.883, 13.805, 0.432], [14.17, 6.063, 12.277], [3.528, 6.303, 12.389], [0.091, 8.401, 5.418], [13.877, 4.516, 4.167], [3.416, 2.878, 10.122], [11.821, 10.298, 8.088], [5.191, 12.224, 4.81], [9.65, 10.047, 12.749], [2.998, 9.506, 2.945], [0.644, 13.26, 10.793], [1.698, 7.41, 8.75], [6.807, 2.367, 1.028], [4.347, 3.865, 5.059], [7.024, 7.238, 12.83], [11.144, 2.428, 6.324], [3.904, 13.572, 11.742], [2.456, 11.935, 8.269], [14.065, 0.817, 3.905], [5.149, 0.755, 7.622], [10.465, 13.092, 5.324]], "Ge": [[10.126, 12.372, 13.552], [3.33, 11.917, 3.286], [3.201, 2.976, 3.061], [1.69, 0.099, 0.671], [8.175, 6.971, 4.714], [4.263, 7.698, 4.104], [7.06, 5.588, 10.923], [7.923, 3.524, 2.934], [12.107, 8.47, 6.562], [5.236, 12.954, 13.696], [0.835, 6.109, 5.587], [1.132, 1.946, 2.173], [7.106, 1.509, 6.36], [10.656, 4.77, 6.55], [8.746, 6.68, 0.365], [7.67, 5.942, 2.46], [11.75, 3.667, 0.762], [6.819, 3.65, 5.246], [9.158, 11.01, 5.427], [13.361, 11.476, 3.116], [5.223, 6.368, 2.236], [7.328, 10.383, 1.891], [3.249, 5.957, 5.534], [11.195, 8.793, 11.218], [8.264, 5.321, 6.519], [4.777, 4.626, 11.181], [4.868, 7.281, 14.161], [13.989, 3.925, 1.77], [7.214, 0.156, 14.096], [0.164, 5.672, 7.939], [6.308, 8.405, 5.305], [6.941, 10.566, 4.412], [11.921, 6.394, 7.873], [13.128, 10.047, 10.191], [7.974, 6.566, 8.717], [3.835, 13.411, 1.417], [10.345, 6.85, 9.759]], "Te": [[1.696, 7.918, 11.342], [5.364, 1.01, 10.237], [4.991, 12.301, 7.452], [9.24, 11.179, 8.215], [1.373, 5.672, 0.512], [6.589, 0.201, 4.116], [3.892, 5.985, 8.157], [8.692, 13.912, 11.963], [3.494, 9.506, 0.257], [12.674, 12.55, 6.701], [13.175, 4.176, 10.863], [12.189, 1.762, 13.214], [8.588, 12.737, 1.605], [14.112, 12.288, 0.539], [7.126, 9.756, 11.909], [12.506, 7.757, 13.414], [6.543, 8.697, 7.926], [1.161, 12.685, 4.57], [12.306, 12.487, 11.045], [9.553, 9.088, 1.108], [2.581, 11.399, 10.902], [1.198, 0.029, 8.47], [11.294, 5.255, 4.027], [10.378, 1.477, 8.925], [13.748, 2.406, 5.958], [1.979, 9.543, 7.101], [4.843, 3.197, 13.535], [0.336, 9.042, 2.868], [11.503, 0.309, 3.12], [8.476, 3.489, 11.529], [3.098, 2.072, 6.556], [1.764, 0.966, 12.348], [10.281, 8.693, 4.67]]}}, "electronic_dielectric_constant": null, "notes_on_the_results": {"why_null": "Values of youngs_modulus_gpa, bulk_modulus_gpa and shear_modulus_gpa that aren't known to be sound are left out."}, "run_times": ["melt and quench on a learned NEP in LAMMPS, and an anneal on PET-MAD-S 1.6, 6 runs (100 atoms): 1,124 to 1,143 s each on 4 vCPUs (AMD EPYC).", "r²SCAN+rVV10 relaxation in our DFT code, 6 runs (100 atoms): 58 to 147 s each on 8 vCPUs (AMD EPYC).", "r²SCAN optical spectrum and HSE06 levels in our DFT code, 6 runs (100 atoms): 104 to 183 s each on 16 vCPUs (AMD EPYC)."]}